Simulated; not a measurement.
{"formula": "Sc4MgRhIr2", "space_group": "R-3m", "property": "electric field gradients and quadrupole couplings", "method": {"name": "r²SCAN", "program": "dft", "known_error": "These runs use's own PAW data, which differ from the ground state's."}, "notes": ["The gradients are for atoms at rest. Vzz is the tensor's principal value of largest size. A coupling is the size of eQVzz/h, for the isotope's tabulated quadrupole moment Q (Stone, IAEA, INDC(NDS)-0833, 2021). A site's number counts its element's sites in the structure's order.", "Spin–orbit coupling is left out, which can move the gradients at and beside Ir. In our tests it moved some heavy elements' by next to nothing, and Bi's in Bi₂Se₃ by over half."], "caution": "Some of these results are doubtful; see the notes after them.", "structure": {"cell": {"a": 4.61, "c": 22.766}, "sites": [["Sc", "6c", 0, 0, 0.129], ["Sc", "6c", 0, 0, 0.38], ["Mg", "3a", 0, 0, 0], ["Rh", "3b", 0, 0, 0.5], ["Ir", "6c", 0, 0, 0.2521]], "relaxed_in": "r²SCAN", "starting_structure": "a calculated one from the Alexandria database"}, "values": {"sites": {"Sc1": {"Vzz_1e21_V_per_m2": 1.12, "asymmetry": 0.0, "isotope": "45Sc", "quadrupole_coupling_size_MHz": 5.95, "highest_NQR_line_MHz": 1.28}, "Sc2": {"Vzz_1e21_V_per_m2": -1.18, "asymmetry": 0.0, "isotope": "45Sc", "quadrupole_coupling_size_MHz": 6.28, "highest_NQR_line_MHz": 1.35}, "Mg": {"Vzz_1e21_V_per_m2": -0.35, "asymmetry": 0.0, "isotope": "25Mg", "quadrupole_coupling_size_MHz": 1.68, "highest_NQR_line_MHz": 0.503}, "Rh": {"Vzz_1e21_V_per_m2": 1.29, "asymmetry": 0.0}, "Ir": {"Vzz_1e21_V_per_m2": -3.13, "asymmetry": 0.0, "Vzz_axis": "along c (towards a neighbouring Sc)", "isotope": "191Ir", "quadrupole_coupling_size_MHz": 61.8, "highest_NQR_line_MHz": 30.9}}}, "ground_state": {"method": "r²SCAN", "program": "dft", "energy_above_hull_meV_per_atom": 0, "magnetic_order": "none"}, "notes_on_the_results": {"notes": ["By Löwdin's projections in the DFT code, Ir's d orbitals hold 8.16 electrons, and dxy + dx²−y² − (dxz + dyz)/2 − dz² is 0.00, with z along the axis of Vzz. These counts move charge from anions to cations, so they compare only between sites with like neighbours, and to about 0.03 electron. A positive imbalance makes Vzz more positive, but uneven p orbitals, which aren't counted, often outweigh it.", "The gradient at Ir is less sure than the known error says.", "At Sc1, Sc2, Mg and Rh, a coarser mesh of k-points may change the gradient by up to a quarter, or by 0.04 × 10²¹ V/m² where it is small."]}, "run_times": {"this_property": ["r²SCAN single point with electric field gradients (8 atoms, 2,916 k-points): 1.7 min on 4 vCPUs (Intel Xeon).", "r²SCAN single point with electric field gradients on a coarser k-mesh as a check (8 atoms, 1,372 k-points): 1.8 min on 4 vCPUs (Intel Xeon).", "r²SCAN single point (8 atoms, 784 k-points): 19 s on 4 vCPUs (AMD EPYC).", "Together these used 15 vCPU-minutes."]}}